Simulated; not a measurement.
{"formula": "CaAgPdF6", "space_group": "C2/c", "property": "altermagnetism and spin splitting", "method": {"name": "r²SCAN", "program": "dft", "known_error": "Its classing of a given order agreed with a second analysis for all 137 antiferromagnets in our tests, so it is as sure as the calculated order and structure."}, "notes": ["These values belong to the calculated collinear order, which may well not be the real one, and another order would have others.", "The remaining notes are on the crystal's structure and ground state.", "r²SCAN can choose the wrong magnetic order, or give one to a crystal that really has none."], "caution": "The crystal's structure or ground state is in some doubt; see the notes after the results.", "structure": {"cell": {"a": 5.882, "b": 9.831, "c": 9.373, "beta": 90.02}, "sites": [["Ag", "4a", 0, 0, 0], ["Ca", "4e", 0, 0.3248, 0.25], ["Pd", "4e", 0, 0.6622, 0.25], ["F", "8f", 0.1434, 0.4852, 0.8631], ["F", "8f", 0.1534, 0.1926, 0.8618], ["F", "8f", 0.1824, 0.165, 0.3728]], "relaxed_in": "r²SCAN", "starting_structure": "a calculated one from the Alexandria database"}, "values": {"is_altermagnet": false, "largest_spin_moment_within_a_sphere_μB": 0.63}, "ground_state": {"method": "r²SCAN", "program": "dft", "energy_above_hull_meV_per_atom": 83, "magnetic_order": "antiferromagnetic", "kind_of_order_is_decided_in_this_method": false}, "notes_on_the_results": {"notes": ["In the calculated order, spins are parallel out to 5.67 Å, and opposed in all of the Pd–Pd pairs at 5.73 Å and in all at 5.80 Å. The real crystal's pattern can be another.", "It isn't an altermagnet, since a translation takes one spin's atoms to the other's, which makes the two spins' bands the same at every k-point. None of the orders that were searched is one.", "The remaining notes are on the crystal's structure and ground state.", "The crystal's relaxation began in space group P-31c with 18 atoms in the primitive cell, and didn't keep that symmetry.", "The magnetic order is undecided, since the states that were compared may fill their orbitals differently.", "Against the structure on which the magnetic orders were first compared, the lowest one's relaxation strains the crystal by up to 2.7% and shifts atoms by up to 0.14 Å.", "Without a U, the gap in r²SCAN of a compound with moments on an open d shell can be several times too narrow."]}}